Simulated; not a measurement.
{"formula": "La3Rh2Au2Ge4", "space_group": "Immm", "property": "optical response and colour of a metal", "method": {"name": "r²SCAN", "program": "dft", "known_error": "In our tests on 21 metals, its reflectance near 633 nm missed the measured one by 4 percentage points in the median, but by 19 to 28 in copper, TiN and AuAl₂, and in an earlier test by 38 in VN."}, "notes": ["The spectrum is that of independent particles, without local fields or spin–orbit coupling. The free electrons' damping isn't calculated, but taken as 0.1 eV. The transitions between bands are smeared by 0.1 eV, and their lifetimes, which would smooth peaks and dips, are left out.", "A reflectance is a flat surface's at normal incidence, and the colour is that of its mirror reflection in daylight. They and ε are means over polarisations. The film is free-standing and has that mean ε, and the sunlight is AM1.5G. The sphere is far smaller than the wavelength, and a value for a range is a mean over photon energy.", "r²SCAN misplaces the f levels of La, so the transitions from or to them are unreliable.", "The lowest plasmon is taken as the first energy at which ε₁ rises through zero with an ε₂ under 2, or under 5 if that zero is sharp. The strongest peak of energy loss can lie far higher. Over 8 eV ε₁ often grazes zero, so the plasmon can be many eV wide, and another zero could have counted. Its energy hasn't been tested against measurement."], "values": {"unscreened_plasma_energy_of_free_electrons_eV": 3.28, "least_unscreened_plasma_energy_over_polarisations_eV": 2.9, "polarisation_of_plasmon_and_onset": "along c", "lowest_plasmon_eV": 13.64, "interband_onset_eV": null, "reflectance_percent": {"450 nm": 45, "550 nm": 43, "633 nm": 46, "650 nm": 46}, "permittivity_at_633_nm": {"ε1": 4.4, "ε2": 16}, "interband_ε2": {"0.5 eV": 37, "0.75 eV": 26, "1 eV": 21, "1.25 eV": 18, "1.5 eV": 17, "2 eV": 16, "3 eV": 11, "5 eV": 9.2}, "colour_CIELAB": {"L*": 73, "a*": 1, "b*": 0, "C*": 1}, "sunlight_absorbed_by_an_opaque_piece_percent": 51, "daylight_through_a_10_nm_film_percent": 31, "width_of_hyperbolic_range_eV": 0.0, "absorption_of_a_small_sphere_in_water_um2_per_um3": {"400 to 700 nm": 16, "700 to 1350 nm": 6.8}, "mean_interband_ε2_from_800_to_2500_nm": 23}, "structure": {"cell": {"a": 4.218, "b": 4.329, "c": 25.827}, "sites": [["La", "2a", 0, 0, 0], ["La", "4j", 0.5, 0, 0.3497], ["Rh", "4i", 0, 0, 0.2499], ["Au", "4j", 0.5, 0, 0.0993], ["Ge", "4i", 0, 0, 0.4512], ["Ge", "4j", 0.5, 0, 0.2001]], "relaxed_in": "r²SCAN", "starting_structure": "a calculated one from the Open Quantum Materials Database"}, "ground_state": {"method": "r²SCAN", "program": "dft", "energy_above_hull_meV_per_atom": 16, "magnetic_order": "none"}, "notes_on_the_results": {"notes": ["The free electrons' plasma energy is 3.28 eV (3.2 along a, 2.9 along b and 3.7 along c). The plasmon is given for light polarised along c, where the crystal conducts best. That polarisation's ε₁ first rises through zero at 1.69 eV, but with an ε₂ of 13 that is too damped to count as a plasmon. The lowest zero that is sharp, or has little loss, is the plasmon at 13.64 eV.", "For light polarised along c, the ε₂ of the transitions between bands is already over 1 at 0.3 eV, the lowest energy that is looked at, so no onset is given. A clear window, in which it stays under 1 just above the plasmon, is looked for only where the plasmon lies under 5 eV.", "At 633 nm, depending on the polarisation, it reflects 42% along a, 47% along b and 49% along c, a contrast of 7 points.", "The absorption of a small sphere of it in water has no strong, clear peak between 0.5 and 5 eV, but rises to 50 μm² per μm³ by 5 eV. The sphere's plasmon needs ε₁ near −3.5 and a small ε₂.", "From 0.66 eV to 1.69 eV, ε₁ is negative for one polarisation and positive for another, and that is the widest of several such stretches. But to count as hyperbolic it has to be larger in size than ε₂ in both, and no such range is 0.05 eV wide. Within that stretch it comes nearest at 1.10 eV, where ε is 1.8 + 18i along a, 7.5 + 20i along b and −8.4 + 22i along c."]}, "run_times": {"this_property": ["r²SCAN single point with independent-particle optics (11 atoms, 240 k-points, 195 bands, k·p interpolation between the k-points): 4.7 min on 4 vCPUs (AMD EPYC)."]}}